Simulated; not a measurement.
{"formula": "Ca5Mn8O13", "space_group": "R3m", "property": "effective masses", "method": {"name": "r²SCAN+U without spin–orbit coupling or phonons, as the bare bands' conductivity masses, averaged over each edge's carriers at 300 K", "program": "The DFT code and BoltzTraP2 26.3.1"}, "notes": ["A carrier's mass is the harmonic mean over directions.", "The distance to the next band is the least at one k-point, among the states within 0.1 eV of the edge.", "A density-of-states mass is that of one band with both spins which would hold as many carriers.", "The moments are held in their order, which a real crystal may have lost at 300 K. Another order, even of nearly the same energy, can halve or double a heavy mass.", "Values are capped at 50 mₑ. A heavier mass is only rough, and the interpolation's noise can make it far too light.", "These masses can depend strongly on the U, and with the same U two codes differed by a quarter in one of our tests. Real carriers in such a crystal may hop as small polarons, which are left out.", "The remaining notes are on the crystal's structure and ground state.", "In our tests on oxides of divalent Mn or Ni, the gap in r²SCAN with a U was mostly too narrow, by up to 1.8 eV.", "r²SCAN+U can choose the wrong magnetic order, or give one to a crystal that really has none."], "caution": "Some of these results are doubtful; see the notes after them.", "values": {"electron_mass_mₑ": 0.51, "electron_masses_by_direction_mₑ": {"in the ab plane": 0.34, "along c": "over 50"}, "electron_density_of_states_mass_mₑ": 0.37, "effective_density_of_conduction_states_at_300_K_per_cm3": 5.6e+18, "conduction_bottom_at": "Γ", "distance_to_the_next_conduction_band_of_its_spin_eV": 0.5, "distance_to_the_conduction_bottom_of_the_other_spin_eV": 0.07, "hole_mass_mₑ": 3.3, "hole_masses_by_direction_mₑ": {"in the ab plane": 2.2, "along c": "over 50"}, "hole_density_of_states_mass_mₑ": 2.1, "effective_density_of_valence_states_at_300_K_per_cm3": 7.9e+19, "valence_top_at": "Γ", "distance_to_the_next_valence_band_of_its_spin_eV": 0.0, "distance_to_the_valence_top_of_the_other_spin_eV": 0.07}, "structure": {"cell": {"a": 3.256, "c": 101.618}, "sites": [["Ca", "3a", 0, 0, 0], ["Ca", "3a", 0, 0, 0.0764], ["Ca", "3a", 0, 0, 0.1564], ["Ca", "3a", 0, 0, 0.4618], ["Ca", "3a", 0, 0, 0.8509], ["Mn", "3a", 0, 0, 0.2345], ["Mn", "3a", 0, 0, 0.3073], ["Mn", "3a", 0, 0, 0.3836], ["Mn", "3a", 0, 0, 0.5436], ["Mn", "3a", 0, 0, 0.6164], ["Mn", "3a", 0, 0, 0.6927], ["Mn", "3a", 0, 0, 0.7691], ["Mn", "3a", 0, 0, 0.9254], ["O", "3a", 0, 0, 0.0382], ["O", "3a", 0, 0, 0.1148], ["O", "3a", 0, 0, 0.1979], ["O", "3a", 0, 0, 0.2709], ["O", "3a", 0, 0, 0.347], ["O", "3a", 0, 0, 0.4234], ["O", "3a", 0, 0, 0.5036], ["O", "3a", 0, 0, 0.58], ["O", "3a", 0, 0, 0.653], ["O", "3a", 0, 0, 0.7293], ["O", "3a", 0, 0, 0.8091], ["O", "3a", 0, 0, 0.8891], ["O", "3a", 0, 0, 0.9618]], "relaxed_in": "r²SCAN+U (U = 1.7 eV on Mn)", "starting_structure": "a calculated one from the Materials Project"}, "ground_state": {"method": "r²SCAN+U", "program": "dft", "energy_above_hull_meV_per_atom": 24, "magnetic_order": "ferrimagnetic", "kind_of_order_is_decided_in_this_method": false}, "notes_on_the_results": {"notes": ["Electrons, whose edge lies at Γ: 0.34 mₑ in the ab plane and 570 along c, with a harmonic mean of 0.51. Their density-of-states mass, that of one band with both spins which would hold as many carriers as all their valleys do, is 0.37 mₑ. At the edge's own wavevector, the next band of its spin lies 0.59 eV higher. Among the states within 0.1 eV of the edge, that vertical distance falls to about 0.50 eV. The other spin's edge lies about 0.07 eV higher.", "Holes, whose edge lies at Γ: 2.19 mₑ in the ab plane and over 9200 along c, with a harmonic mean of 3.29. Their density-of-states mass, that of one band with both spins which would hold as many carriers as all their valleys do, is 2.14 mₑ. Two bands of one spin meet at the edge, to within 5 meV. The other spin's edge lies about 0.07 eV lower.", "The remaining notes are on the crystal's structure and ground state.", "The magnetic order is undecided, since the lowest states are too close to rank with confidence. Its opposed Mn moments are equal, as in an antiferromagnet, and it counts as ferrimagnetic only because no symmetry relates their sites."], "on_the_method": {"known_error": "We have no test on magnets or on bands as narrow as its holes', whose masses depend strongly on the functional and the U, and whose real carriers often hop as small polarons."}}, "run_times": {"this_property": ["r²SCAN+U single point with band energies, 7 runs (26 atoms, 338 k-points, spin-polarised): from 55 s (bands at 21 k-points) to 4.5 min (bands at 320 k-points) on 16 vCPUs (AMD EPYC), summing to 14 min.", "BoltzTraP2, band interpolation and Boltzmann transport (26 atoms, 18 bands, 137 irreducible k-points): 13 s on 4 vCPUs (Intel Xeon).", "Together these used 3.8 vCPU-hours."]}}